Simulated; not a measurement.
{"material": "amorphous Si₀.₈Sr₀.₂O₁.₃₁N₀.₃₃ on GaN", "family": "amorphous insulators on GaN and silicon carbide", "design": {"channel": "GaN", "host": "Si", "guest": "Sr", "share": 0.2, "nitrogen": 0.2}, "what": "one periodic stack of amorphous Si₀.₈Sr₀.₂O₁.₃₁N₀.₃₃ and GaN(0001), with two interfaces", "formula": "Ga120Sr9H18N136O66Si36", "method": "Quenched from the melt with the learned potential PET-MAD, and partly relaxed in r²SCAN with the channel's inner planes held. The barriers use this stack's line-up, HSE06 edges for the channel, and dielectric-dependent PBE0 edges for the vibrating glass. The channel is two mirrored halves, whose backs are capped with hydrogen and face each other across a gap.", "check_against_measurements": {"summary": "Barriers for holes were compared with 18 photoemission values from three groups, mostly of simple oxides on GaN. A change of insulator within one group's values was 0.63 eV off, against 1.03 eV for predicting no change, but among the metal oxides alone it was hardly better than predicting no change. Barriers for electrons failed the same check (1.6 eV off, no better than no change), and oxynitrides, the interface's own dipole and the other properties are unchecked.", "properties": {"barrier for holes": {"bar": "missed, with an error in a change of 0.63 eV, where 0.5 was allowed and predicting no change gives 1.03", "least_change_taken_as_resolved": "0.65 eV"}}, "failed": {"barrier for electrons": "an error in a change of 1.63 eV, against a bar of 0.50 and 1.60 for predicting no change"}}, "known_limit": "Against 12 measured cases on GaN and SiC, ten of this method's conduction edges were within about 0.8 eV, as often high as low. MgO's was about 3 eV too low, and that of an oxide of Al and Ti 1.5 eV too high. So a change in the barrier for electrons between insulators was no better than predicting none.", "caveats": ["By our own rule, a cell is partly crystallised if its cations' strongest Bragg peak is over half a perfect crystal's. Glassy ones have 0.15 to 0.4 of it, and some lie between.", "The hybrid's gaps of these glasses can miss those of real films by about 2 eV either way. Silica's is 9.9 eV against a measured 8.9 (Afanas'ev and Stesmans, 2000), and MgO's barriers on GaN are 2.3 eV for holes and 0.1 for electrons, against a measured 1.2 and 2.8 (Supardan and colleagues, 2019)."], "against_photoemission": "This very pair wasn't compared. In the check's SiO₂ on GaN, the barrier for holes is within 0.1 eV of the median of 2 series of measurements (whose values span 1.2 eV). Nitrogen moves the valence edge, and this design may miss by another amount.", "quench_ps": 13.8, "partly_crystallised": false, "strongest_bragg_peak_of_the_cations": 0.17, "barriers_ev": {"electrons": 2.885, "holes": 0.933}, "r2scan_gap_at_one_k_point_ev": 0.613, "largest_force_left_ev_angstrom": 0.034, "structure_from_learned_potential": {"lattice_angstrom": [[9.567, 5.524, 0.0], [-9.567, 5.524, 0.0], [0.0, 0.0, 46.933]], "sites_fractional": [["Ga", 0.0015, 0.5021, 0.5924], ["Ga", 0.1548, 0.8262, 0.5996], ["Ga", 0.9984, 0.0075, 0.5984], ["Ga", 0.1707, 0.3383, 0.5977], ["Ga", 0.3344, 0.6694, 0.5967], ["Ga", 0.335, 0.1691, 0.5966], ["Ga", 0.5017, 0.5076, 0.5957], ["Ga", 0.6675, 0.8389, 0.5965], ["Ga", 0.4956, 0.9968, 0.5966], ["Ga", 0.6666, 0.3342, 0.5948], ["Ga", 0.8291, 0.6702, 0.598], ["Ga", 0.8317, 0.1706, 0.5984], ["N", 0.1673, 0.6683, 0.5838], ["N", 0.3243, 0.9948, 0.585], ["N", 0.1695, 0.1703, 0.5843], ["N", 0.3319, 0.5014, 0.5831], ["N", 0.499, 0.8359, 0.5828], ["N", 0.5027, 0.3391, 0.5836], ["N", 0.6685, 0.6718, 0.5828], ["N", 0.8324, 0.0063, 0.584], ["N", 0.665, 0.1668, 0.5836], ["N", 0.8338, 0.502, 0.5841], ["N", 0.996, 0.8385, 0.585], ["N", 0.0013, 0.3353, 0.5835], ["Ga", 0.1684, 0.6684, 0.5418], ["Ga", 0.3316, 0.9986, 0.5429], ["Ga", 0.1668, 0.1669, 0.5426], ["Ga", 0.3327, 0.4999, 0.542], ["Ga", 0.5002, 0.8337, 0.5419], ["Ga", 0.4999, 0.3342, 0.5418], ["Ga", 0.6673, 0.6677, 0.5419], ["Ga", 0.8332, 0.0006, 0.5425], ["Ga", 0.6669, 0.1658, 0.5421], ["Ga", 0.8328, 0.5007, 0.5416], ["Ga", 0.9998, 0.8346, 0.5431], ["Ga", 0.0003, 0.3323, 0.5418], ["N", 0.0, 0.5, 0.5289], ["N", 0.1667, 0.8333, 0.5289], ["N", 0.0, 0.0, 0.5289], ["N", 0.1667, 0.3333, 0.5289], ["N", 0.3333, 0.6667, 0.5289], ["N", 0.3333, 0.1667, 0.5289], ["N", 0.5, 0.5, 0.5289], ["N", 0.6667, 0.8333, 0.5289], ["N", 0.5, 0.0, 0.5289], ["N", 0.6667, 0.3333, 0.5289], ["N", 0.8333, 0.6667, 0.5289], ["N", 0.8333, 0.1667, 0.5289], ["Ga", 0.0, 0.5, 0.4872], ["Ga", 0.1667, 0.8333, 0.4872], ["Ga", 0.0, 0.0, 0.4872], ["Ga", 0.1667, 0.3333, 0.4872], ["Ga", 0.3333, 0.6667, 0.4872], ["Ga", 0.3333, 0.1667, 0.4872], ["Ga", 0.5, 0.5, 0.4872], ["Ga", 0.6667, 0.8333, 0.4872], ["Ga", 0.5, 0.0, 0.4872], ["Ga", 0.6667, 0.3333, 0.4872], ["Ga", 0.8333, 0.6667, 0.4872], ["Ga", 0.8333, 0.1667, 0.4872], ["N", 0.1667, 0.6667, 0.4735], ["N", 0.3333, 1.0, 0.4735], ["N", 0.1667, 0.1667, 0.4735], ["N", 0.3333, 0.5, 0.4735], ["N", 0.5, 0.8333, 0.4735], ["N", 0.5, 0.3333, 0.4735], ["N", 0.6667, 0.6667, 0.4735], ["N", 0.8333, 1.0, 0.4735], ["N", 0.6667, 0.1667, 0.4735], ["N", 0.8333, 0.5, 0.4735], ["N", 0.0, 0.8333, 0.4735], ["N", 1.0, 0.3333, 0.4735], ["Ga", 0.1667, 0.6667, 0.4318], ["Ga", 0.3333, 1.0, 0.4318], ["Ga", 0.1667, 0.1667, 0.4318], ["Ga", 0.3333, 0.5, 0.4318], ["Ga", 0.5, 0.8333, 0.4318], ["Ga", 0.5, 0.3333, 0.4318], ["Ga", 0.6667, 0.6667, 0.4318], ["Ga", 0.8333, 1.0, 0.4318], ["Ga", 0.6667, 0.1667, 0.4318], ["Ga", 0.8333, 0.5, 0.4318], ["Ga", 0.0, 0.8333, 0.4318], ["Ga", 1.0, 0.3333, 0.4318], ["N", 0.0, 0.5, 0.4182], ["N", 0.1667, 0.8333, 0.4182], ["N", 0.0, 0.0, 0.4182], ["N", 0.1667, 0.3333, 0.4182], ["N", 0.3333, 0.6667, 0.4182], ["N", 0.3333, 0.1667, 0.4182], ["N", 0.5, 0.5, 0.4182], ["N", 0.6667, 0.8333, 0.4182], ["N", 0.5, 0.0, 0.4182], ["N", 0.6667, 0.3333, 0.4182], ["N", 0.8333, 0.6667, 0.4182], ["N", 0.8333, 0.1667, 0.4182], ["Ga", 0.0, 0.5, 0.3765], ["Ga", 0.1667, 0.8333, 0.3765], ["Ga", 0.0, 0.0, 0.3765], ["Ga", 0.1667, 0.3333, 0.3765], ["Ga", 0.3333, 0.6667, 0.3765], ["Ga", 0.3333, 0.1667, 0.3765], ["Ga", 0.5, 0.5, 0.3765], ["Ga", 0.6667, 0.8333, 0.3765], ["Ga", 0.5, 0.0, 0.3765], ["Ga", 0.6667, 0.3333, 0.3765], ["Ga", 0.8333, 0.6667, 0.3765], ["Ga", 0.8333, 0.1667, 0.3765], ["N", 0.1667, 0.6667, 0.3628], ["N", 0.3333, 1.0, 0.3628], ["N", 0.1667, 0.1667, 0.3628], ["N", 0.3333, 0.5, 0.3628], ["N", 0.5, 0.8333, 0.3628], ["N", 0.5, 0.3333, 0.3628], ["N", 0.6667, 0.6667, 0.3628], ["N", 0.8333, 1.0, 0.3628], ["N", 0.6667, 0.1667, 0.3628], ["N", 0.8333, 0.5, 0.3628], ["N", 0.0, 0.8333, 0.3628], ["N", 1.0, 0.3333, 0.3628], ["H", 0.3333, 1.0, 0.3411], ["H", 0.1667, 0.1667, 0.3411], ["H", 0.3333, 0.5, 0.3411], ["H", 0.5, 0.8333, 0.3411], ["H", 0.6667, 0.6667, 0.3411], ["H", 0.6667, 0.1667, 0.3411], ["H", 0.8333, 0.5, 0.3411], ["H", 0.0, 0.8333, 0.3411], ["H", 1.0, 0.3333, 0.3411], ["Ga", 0.0003, 0.5057, 0.0031], ["Ga", 0.1694, 0.836, 0.0024], ["Ga", 0.0065, 0.0091, 0.9994], ["Ga", 0.1651, 0.3388, 0.9999], ["Ga", 0.333, 0.6695, 0.9995], ["Ga", 0.3355, 0.165, 0.0005], ["Ga", 0.495, 0.499, 0.0011], ["Ga", 0.6631, 0.8296, 0.0027], ["Ga", 0.5019, 0.9986, 0.9977], ["Ga", 0.6667, 0.3337, 0.9983], ["Ga", 0.8405, 0.6773, 0.9989], ["Ga", 0.8374, 0.1747, 0.9969], ["N", 0.1704, 0.6691, 0.0149], ["N", 0.3382, 0.0004, 0.0144], ["N", 0.173, 0.1749, 0.0136], ["N", 0.3327, 0.5047, 0.0141], ["N", 0.4995, 0.8348, 0.0138], ["N", 0.5011, 0.3357, 0.0131], ["N", 0.6672, 0.6632, 0.014], ["N", 0.8331, 0.003, 0.0112], ["N", 0.6687, 0.167, 0.0121], ["N", 0.8296, 0.5046, 0.0128], ["N", 0.0039, 0.8423, 0.0144], ["N", 0.9983, 0.3339, 0.0146], ["Ga", 0.1679, 0.667, 0.056], ["Ga", 0.3347, 0.0002, 0.0555], ["Ga", 0.168, 0.168, 0.0551], ["Ga", 0.333, 0.5007, 0.0555], ["Ga", 0.4992, 0.834, 0.0554], ["Ga", 0.5005, 0.3336, 0.055], ["Ga", 0.6671, 0.6654, 0.0555], ["Ga", 0.8341, 0.0017, 0.0545], ["Ga", 0.6672, 0.1664, 0.0542], ["Ga", 0.8317, 0.5004, 0.0549], ["Ga", 0.0003, 0.8346, 0.0556], ["Ga", 0.9995, 0.3324, 0.0555], ["N", 0.0, 0.5, 0.069], ["N", 0.1667, 0.8333, 0.069], ["N", 0.0, 0.0, 0.069], ["N", 0.1667, 0.3333, 0.069], ["N", 0.3333, 0.6667, 0.069], ["N", 0.3333, 0.1667, 0.069], ["N", 0.5, 0.5, 0.069], ["N", 0.6667, 0.8333, 0.069], ["N", 0.5, 0.0, 0.069], ["N", 0.6667, 0.3333, 0.069], ["N", 0.8333, 0.6667, 0.069], ["N", 0.8333, 0.1667, 0.069], ["Ga", 0.0, 0.5, 0.1107], ["Ga", 0.1667, 0.8333, 0.1107], ["Ga", 0.0, 0.0, 0.1107], ["Ga", 0.1667, 0.3333, 0.1107], ["Ga", 0.3333, 0.6667, 0.1107], ["Ga", 0.3333, 0.1667, 0.1107], ["Ga", 0.5, 0.5, 0.1107], ["Ga", 0.6667, 0.8333, 0.1107], ["Ga", 0.5, 0.0, 0.1107], ["Ga", 0.6667, 0.3333, 0.1107], ["Ga", 0.8333, 0.6667, 0.1107], ["Ga", 0.8333, 0.1667, 0.1107], ["N", 0.1667, 0.6667, 0.1243], ["N", 0.3333, 1.0, 0.1243], ["N", 0.1667, 0.1667, 0.1243], ["N", 0.3333, 0.5, 0.1243], ["N", 0.5, 0.8333, 0.1243], ["N", 0.5, 0.3333, 0.1243], ["N", 0.6667, 0.6667, 0.1243], ["N", 0.8333, 1.0, 0.1243], ["N", 0.6667, 0.1667, 0.1243], ["N", 0.8333, 0.5, 0.1243], ["N", 0.0, 0.8333, 0.1243], ["N", 1.0, 0.3333, 0.1243], ["Ga", 0.1667, 0.6667, 0.166], ["Ga", 0.3333, 1.0, 0.166], ["Ga", 0.1667, 0.1667, 0.166], ["Ga", 0.3333, 0.5, 0.166], ["Ga", 0.5, 0.8333, 0.166], ["Ga", 0.5, 0.3333, 0.166], ["Ga", 0.6667, 0.6667, 0.166], ["Ga", 0.8333, 1.0, 0.166], ["Ga", 0.6667, 0.1667, 0.166], ["Ga", 0.8333, 0.5, 0.166], ["Ga", 0.0, 0.8333, 0.166], ["Ga", 1.0, 0.3333, 0.166], ["N", 0.0, 0.5, 0.1797], ["N", 0.1667, 0.8333, 0.1797], ["N", 0.0, 0.0, 0.1797], ["N", 0.1667, 0.3333, 0.1797], ["N", 0.3333, 0.6667, 0.1797], ["N", 0.3333, 0.1667, 0.1797], ["N", 0.5, 0.5, 0.1797], ["N", 0.6667, 0.8333, 0.1797], ["N", 0.5, 0.0, 0.1797], ["N", 0.6667, 0.3333, 0.1797], ["N", 0.8333, 0.6667, 0.1797], ["N", 0.8333, 0.1667, 0.1797], ["Ga", 0.0, 0.5, 0.2214], ["Ga", 0.1667, 0.8333, 0.2214], ["Ga", 0.0, 0.0, 0.2214], ["Ga", 0.1667, 0.3333, 0.2214], ["Ga", 0.3333, 0.6667, 0.2214], ["Ga", 0.3333, 0.1667, 0.2214], ["Ga", 0.5, 0.5, 0.2214], ["Ga", 0.6667, 0.8333, 0.2214], ["Ga", 0.5, 0.0, 0.2214], ["Ga", 0.6667, 0.3333, 0.2214], ["Ga", 0.8333, 0.6667, 0.2214], ["Ga", 0.8333, 0.1667, 0.2214], ["N", 0.1667, 0.6667, 0.235], ["N", 0.3333, 1.0, 0.235], ["N", 0.1667, 0.1667, 0.235], ["N", 0.3333, 0.5, 0.235], ["N", 0.5, 0.8333, 0.235], ["N", 0.5, 0.3333, 0.235], ["N", 0.6667, 0.6667, 0.235], ["N", 0.8333, 1.0, 0.235], ["N", 0.6667, 0.1667, 0.235], ["N", 0.8333, 0.5, 0.235], ["N", 0.0, 0.8333, 0.235], ["N", 1.0, 0.3333, 0.235], ["H", 0.3333, 1.0, 0.2567], ["H", 0.1667, 0.1667, 0.2567], ["H", 0.3333, 0.5, 0.2567], ["H", 0.5, 0.8333, 0.2567], ["H", 0.6667, 0.6667, 0.2567], ["H", 0.6667, 0.1667, 0.2567], ["H", 0.8333, 0.5, 0.2567], ["H", 0.0, 0.8333, 0.2567], ["H", 1.0, 0.3333, 0.2567], ["Sr", 0.601, 0.4307, 0.9014], ["N", 0.1452, 0.246, 0.7356], ["O", 0.1397, 0.2545, 0.7945], ["N", 0.8982, 0.6797, 0.8362], ["O", 0.6316, 0.6407, 0.9243], ["N", 0.6252, 0.5992, 0.8566], ["Sr", 0.3707, 0.8694, 0.746], ["Si", 0.8129, 0.32, 0.6535], ["N", 0.1587, 0.3796, 0.96], ["Si", 0.7886, 0.1261, 0.7887], ["Si", 0.0543, 0.8458, 0.7045], ["O", 0.8794, 0.5378, 0.7832], ["O", 0.0571, 0.605, 0.8729], ["Sr", 0.791, 0.5544, 0.7345], ["O", 0.8718, 0.8219, 0.8824], ["N", 0.3679, 0.7584, 0.7915], ["N", 0.2013, 0.8954, 0.7879], ["Si", 0.9433, 0.4403, 0.7717], ["Si", 0.0687, 0.8807, 0.7701], ["O", 0.3173, 0.8385, 0.9114], ["Si", 0.1028, 0.0902, 0.932], ["N", 0.49, 0.1701, 0.6835], ["Si", 0.4922, 0.1509, 0.948], ["Si", 0.4361, 0.2509, 0.8144], ["Si", 0.0547, 0.6937, 0.8459], ["Sr", 0.745, 0.1814, 0.9108], ["O", 0.2512, 0.2434, 0.9263], ["Sr", 0.4328, 0.3996, 0.6746], ["O", 0.803, 0.8607, 0.8327], ["O", 0.5801, 0.3383, 0.8339], ["O", 0.9906, 0.0505, 0.636], ["Si", 0.6277, 0.1858, 0.7061], ["N", 0.2609, 0.5178, 0.8239], ["O", 0.0371, 0.0754, 0.9625], ["O", 0.6291, 0.7613, 0.9647], ["Si", 0.1001, 0.1448, 0.7057], ["O", 0.5051, 0.6681, 0.6798], ["Si", 0.8666, 0.96, 0.8953], ["O", 0.3901, 0.1998, 0.6349], ["O", 0.0232, 0.0931, 0.9024], ["O", 0.6432, 0.8243, 0.635], ["O", 0.6045, 0.0387, 0.7143], ["O", 0.5026, 0.5441, 0.6339], ["O", 0.6325, 0.2929, 0.9595], ["O", 0.3624, 0.0954, 0.7335], ["O", 0.3251, 0.4687, 0.7691], ["O", 0.3055, 0.1141, 0.8285], ["Si", 0.4162, 0.6646, 0.7088], ["Si", 0.221, 0.6158, 0.8029], ["Si", 0.4157, 0.8423, 0.9365], ["O", 0.0804, 0.0283, 0.7648], ["Sr", 0.409, 0.6601, 0.8692], ["O", 0.7693, 0.2866, 0.6869], ["Si", 0.8464, 0.6421, 0.8016], ["O", 0.4702, 0.2209, 0.7818], ["Si", 0.5038, 0.6872, 0.6455], ["O", 0.9044, 0.7745, 0.7799], ["O", 0.3628, 0.5202, 0.9164], ["O", 0.576, 0.8694, 0.8344], ["O", 0.8049, 0.4252, 0.8949], ["O", 0.5032, 0.1739, 0.9134], ["O", 0.6773, 0.5692, 0.8007], ["O", 0.0203, 0.1993, 0.6838], ["O", 0.6642, 0.2966, 0.6375], ["Si", 0.9656, 0.53, 0.9018], ["N", 0.7714, 0.0098, 0.8767], ["N", 0.4984, 0.9976, 0.9559], ["Si", 0.7458, 0.9662, 0.8426], ["O", 0.9961, 0.6687, 0.9192], ["N", 0.8671, 0.2161, 0.6386], ["O", 0.615, 0.0101, 0.7848], ["O", 0.0163, 0.4226, 0.9156], ["Si", 0.2681, 0.9535, 0.8193], ["O", 0.9248, 0.4418, 0.7377], ["Si", 0.9489, 0.6553, 0.6535], ["N", 0.8749, 0.7427, 0.9595], ["Si", 0.007, 0.1939, 0.6485], ["O", 0.8113, 0.9136, 0.9276], ["N", 0.4553, 0.3741, 0.7329], ["O", 0.4404, 0.4883, 0.9604], ["Sr", 0.2885, 0.0081, 0.8897], ["N", 0.4097, 0.3888, 0.8155], ["O", 0.5264, 0.7451, 0.7329], ["Si", 0.2779, 0.4084, 0.8023], ["O", 0.8362, 0.2921, 0.7866], ["O", 0.5152, 0.7899, 0.919], ["O", 0.932, 0.4873, 0.6512], ["O", 0.1734, 0.8626, 0.8479], ["O", 0.994, 0.5029, 0.9647], ["O", 0.3595, 0.6769, 0.6351], ["Si", 0.477, 0.2508, 0.7479], ["O", 0.1053, 0.9429, 0.9259], ["Si", 0.3289, 0.0888, 0.6995], ["Si", 0.3154, 0.3923, 0.7396], ["O", 0.0057, 0.9715, 0.706], ["O", 0.1113, 0.5185, 0.7765], ["O", 0.8135, 0.636, 0.6361], ["O", 0.3167, 0.4885, 0.7119], ["Sr", 0.084, 0.4915, 0.7011], ["O", 0.8124, 0.1015, 0.8219], ["O", 0.3556, 0.1442, 0.9622], ["O", 0.6273, 0.2781, 0.7337], ["Si", 0.0124, 0.3828, 0.95], ["O", 0.1065, 0.6432, 0.8194], ["O", 0.4262, 0.9795, 0.8245], ["O", 0.0626, 0.8096, 0.738], ["O", 0.1543, 0.8063, 0.9643], ["N", 0.8818, 0.0984, 0.7642], ["O", 0.2472, 0.1741, 0.6906], ["Si", 0.5003, 0.158, 0.6475], ["O", 0.4936, 0.0213, 0.6353], ["O", 0.09, 0.7512, 0.6352], ["N", 0.9518, 0.6949, 0.6882], ["O", 0.1537, 0.3271, 0.6371], ["O", 0.2164, 0.9293, 0.6922], ["O", 0.2988, 0.7069, 0.705], ["Si", 0.0337, 0.787, 0.9432], ["Si", 0.4941, 0.896, 0.8079], ["Si", 0.2909, 0.3947, 0.9406], ["O", 0.3714, 0.6987, 0.9588], ["Si", 0.5765, 0.4902, 0.8287], ["O", 0.8744, 0.2281, 0.9572], ["Si", 0.7533, 0.7669, 0.9437], ["Si", 0.4903, 0.6516, 0.9392], ["Sr", 0.7441, 0.941, 0.7251], ["Si", 0.7932, 0.7363, 0.8534], ["Si", 0.0529, 0.1586, 0.7672]]}, "structure_after_r2scan": {"lattice_angstrom": [[9.567, 5.524, 0.0], [-9.567, 5.524, 0.0], [0.0, 0.0, 46.933]], "sites_fractional": [["Ga", 0.9982, 0.5008, 0.5973], ["Ga", 0.1567, 0.8271, 0.5994], ["Ga", 0.9981, 0.0047, 0.5986], ["Ga", 0.1693, 0.337, 0.5983], ["Ga", 0.333, 0.6678, 0.5973], ["Ga", 0.3352, 0.1679, 0.5975], ["Ga", 0.5004, 0.5051, 0.5962], ["Ga", 0.6661, 0.8362, 0.5971], ["Ga", 0.4965, 0.9958, 0.5964], ["Ga", 0.6664, 0.3333, 0.5947], ["Ga", 0.8285, 0.6685, 0.5978], ["Ga", 0.8326, 0.1688, 0.599], ["N", 0.1643, 0.665, 0.5846], ["N", 0.3256, 0.995, 0.5849], ["N", 0.1695, 0.1691, 0.5847], ["N", 0.3312, 0.4998, 0.5833], ["N", 0.4983, 0.834, 0.5829], ["N", 0.5018, 0.3372, 0.5838], ["N", 0.667, 0.6697, 0.5829], ["N", 0.8316, 0.004, 0.5843], ["N", 0.6663, 0.1662, 0.5836], ["N", 0.8332, 0.5008, 0.5841], ["N", 0.9961, 0.8371, 0.5848], ["N", 0.0005, 0.3363, 0.5844], ["Ga", 0.1668, 0.6667, 0.5427], ["Ga", 0.3316, 0.9987, 0.5429], ["Ga", 0.167, 0.167, 0.5429], ["Ga", 0.3325, 0.4997, 0.5423], ["Ga", 0.5, 0.8333, 0.542], ["Ga", 0.4999, 0.3341, 0.542], ["Ga", 0.6672, 0.6674, 0.5421], ["Ga", 0.833, 0.0005, 0.5428], ["Ga", 0.6673, 0.1658, 0.5422], ["Ga", 0.8339, 0.5008, 0.5421], ["Ga", 0.9997, 0.8345, 0.5431], ["Ga", 0.0003, 0.3338, 0.5427], ["N", 0.0, 0.5, 0.5289], ["N", 0.1667, 0.8333, 0.5289], ["N", 0.0, 0.0, 0.5289], ["N", 0.1667, 0.3333, 0.5289], ["N", 0.3333, 0.6667, 0.5289], ["N", 0.3333, 0.1667, 0.5289], ["N", 0.5, 0.5, 0.5289], ["N", 0.6667, 0.8333, 0.5289], ["N", 0.5, 0.0, 0.5289], ["N", 0.6667, 0.3333, 0.5289], ["N", 0.8333, 0.6667, 0.5289], ["N", 0.8333, 0.1667, 0.5289], ["Ga", 0.0, 0.5, 0.4872], ["Ga", 0.1667, 0.8333, 0.4872], ["Ga", 0.0, 0.0, 0.4872], ["Ga", 0.1667, 0.3333, 0.4872], ["Ga", 0.3333, 0.6667, 0.4872], ["Ga", 0.3333, 0.1667, 0.4872], ["Ga", 0.5, 0.5, 0.4872], ["Ga", 0.6667, 0.8333, 0.4872], ["Ga", 0.5, 0.0, 0.4872], ["Ga", 0.6667, 0.3333, 0.4872], ["Ga", 0.8333, 0.6667, 0.4872], ["Ga", 0.8333, 0.1667, 0.4872], ["N", 0.1667, 0.6667, 0.4735], ["N", 0.3333, 1.0, 0.4735], ["N", 0.1667, 0.1667, 0.4735], ["N", 0.3333, 0.5, 0.4735], ["N", 0.5, 0.8333, 0.4735], ["N", 0.5, 0.3333, 0.4735], ["N", 0.6667, 0.6667, 0.4735], ["N", 0.8333, 1.0, 0.4735], ["N", 0.6667, 0.1667, 0.4735], ["N", 0.8333, 0.5, 0.4735], ["N", 0.0, 0.8333, 0.4735], ["N", 1.0, 0.3333, 0.4735], ["Ga", 0.1667, 0.6667, 0.4318], ["Ga", 0.3333, 1.0, 0.4318], ["Ga", 0.1667, 0.1667, 0.4318], ["Ga", 0.3333, 0.5, 0.4318], ["Ga", 0.5, 0.8333, 0.4318], ["Ga", 0.5, 0.3333, 0.4318], ["Ga", 0.6667, 0.6667, 0.4318], ["Ga", 0.8333, 1.0, 0.4318], ["Ga", 0.6667, 0.1667, 0.4318], ["Ga", 0.8333, 0.5, 0.4318], ["Ga", 0.0, 0.8333, 0.4318], ["Ga", 1.0, 0.3333, 0.4318], ["N", 0.0, 0.5, 0.4182], ["N", 0.1667, 0.8333, 0.4182], ["N", 0.0, 0.0, 0.4182], ["N", 0.1667, 0.3333, 0.4182], ["N", 0.3333, 0.6667, 0.4182], ["N", 0.3333, 0.1667, 0.4182], ["N", 0.5, 0.5, 0.4182], ["N", 0.6667, 0.8333, 0.4182], ["N", 0.5, 0.0, 0.4182], ["N", 0.6667, 0.3333, 0.4182], ["N", 0.8333, 0.6667, 0.4182], ["N", 0.8333, 0.1667, 0.4182], ["Ga", 0.0, 0.5, 0.3765], ["Ga", 0.1667, 0.8333, 0.3765], ["Ga", 0.0, 0.0, 0.3765], ["Ga", 0.1667, 0.3333, 0.3765], ["Ga", 0.3333, 0.6667, 0.3765], ["Ga", 0.3333, 0.1667, 0.3765], ["Ga", 0.5, 0.5, 0.3765], ["Ga", 0.6667, 0.8333, 0.3765], ["Ga", 0.5, 0.0, 0.3765], ["Ga", 0.6667, 0.3333, 0.3765], ["Ga", 0.8333, 0.6667, 0.3765], ["Ga", 0.8333, 0.1667, 0.3765], ["N", 0.1667, 0.6667, 0.3628], ["N", 0.3333, 1.0, 0.3628], ["N", 0.1667, 0.1667, 0.3628], ["N", 0.3333, 0.5, 0.3628], ["N", 0.5, 0.8333, 0.3628], ["N", 0.5, 0.3333, 0.3628], ["N", 0.6667, 0.6667, 0.3628], ["N", 0.8333, 1.0, 0.3628], ["N", 0.6667, 0.1667, 0.3628], ["N", 0.8333, 0.5, 0.3628], ["N", 0.0, 0.8333, 0.3628], ["N", 1.0, 0.3333, 0.3628], ["H", 0.3333, 1.0, 0.3411], ["H", 0.1667, 0.1667, 0.3411], ["H", 0.3333, 0.5, 0.3411], ["H", 0.5, 0.8333, 0.3411], ["H", 0.6667, 0.6667, 0.3411], ["H", 0.6667, 0.1667, 0.3411], ["H", 0.8333, 0.5, 0.3411], ["H", 0.0, 0.8333, 0.3411], ["H", 1.0, 0.3333, 0.3411], ["Ga", 0.9997, 0.5014, 0.0031], ["Ga", 0.1678, 0.832, 0.0025], ["Ga", 0.0059, 0.0055, 0.9995], ["Ga", 0.1647, 0.3351, 0.0003], ["Ga", 0.3323, 0.6657, 0.9999], ["Ga", 0.3354, 0.1608, 0.0004], ["Ga", 0.494, 0.495, 0.0011], ["Ga", 0.6627, 0.8255, 0.0024], ["Ga", 0.5014, 0.9942, 0.9982], ["Ga", 0.6657, 0.3294, 0.9982], ["Ga", 0.8396, 0.6728, 0.9989], ["Ga", 0.8361, 0.1704, 0.9972], ["N", 0.1696, 0.6652, 0.0151], ["N", 0.337, 0.9962, 0.0145], ["N", 0.173, 0.1711, 0.0137], ["N", 0.3326, 0.5016, 0.0144], ["N", 0.4996, 0.8306, 0.014], ["N", 0.5006, 0.3322, 0.0132], ["N", 0.6666, 0.6595, 0.0141], ["N", 0.8323, 0.9991, 0.0114], ["N", 0.668, 0.1638, 0.0125], ["N", 0.8291, 0.5005, 0.0129], ["N", 0.0026, 0.8387, 0.0145], ["N", 0.9977, 0.3301, 0.0149], ["Ga", 0.1678, 0.6665, 0.056], ["Ga", 0.3344, 0.9997, 0.0554], ["Ga", 0.1681, 0.1676, 0.0551], ["Ga", 0.3329, 0.5005, 0.0555], ["Ga", 0.4993, 0.8336, 0.0554], ["Ga", 0.5004, 0.3331, 0.0549], ["Ga", 0.667, 0.6649, 0.0555], ["Ga", 0.8338, 0.0012, 0.0544], ["Ga", 0.6672, 0.1661, 0.0543], ["Ga", 0.8315, 0.4999, 0.0548], ["Ga", 0.0001, 0.8343, 0.0555], ["Ga", 0.9994, 0.332, 0.0556], ["N", 0.0, 0.5, 0.069], ["N", 0.1667, 0.8333, 0.069], ["N", 0.0, 0.0, 0.069], ["N", 0.1667, 0.3333, 0.069], ["N", 0.3333, 0.6667, 0.069], ["N", 0.3333, 0.1667, 0.069], ["N", 0.5, 0.5, 0.069], ["N", 0.6667, 0.8333, 0.069], ["N", 0.5, 0.0, 0.069], ["N", 0.6667, 0.3333, 0.069], ["N", 0.8333, 0.6667, 0.069], ["N", 0.8333, 0.1667, 0.069], ["Ga", 0.0, 0.5, 0.1107], ["Ga", 0.1667, 0.8333, 0.1107], ["Ga", 0.0, 0.0, 0.1107], ["Ga", 0.1667, 0.3333, 0.1107], ["Ga", 0.3333, 0.6667, 0.1107], ["Ga", 0.3333, 0.1667, 0.1107], ["Ga", 0.5, 0.5, 0.1107], ["Ga", 0.6667, 0.8333, 0.1107], ["Ga", 0.5, 0.0, 0.1107], ["Ga", 0.6667, 0.3333, 0.1107], ["Ga", 0.8333, 0.6667, 0.1107], ["Ga", 0.8333, 0.1667, 0.1107], ["N", 0.1667, 0.6667, 0.1243], ["N", 0.3333, 1.0, 0.1243], ["N", 0.1667, 0.1667, 0.1243], ["N", 0.3333, 0.5, 0.1243], ["N", 0.5, 0.8333, 0.1243], ["N", 0.5, 0.3333, 0.1243], ["N", 0.6667, 0.6667, 0.1243], ["N", 0.8333, 1.0, 0.1243], ["N", 0.6667, 0.1667, 0.1243], ["N", 0.8333, 0.5, 0.1243], ["N", 0.0, 0.8333, 0.1243], ["N", 1.0, 0.3333, 0.1243], ["Ga", 0.1667, 0.6667, 0.166], ["Ga", 0.3333, 1.0, 0.166], ["Ga", 0.1667, 0.1667, 0.166], ["Ga", 0.3333, 0.5, 0.166], ["Ga", 0.5, 0.8333, 0.166], ["Ga", 0.5, 0.3333, 0.166], ["Ga", 0.6667, 0.6667, 0.166], ["Ga", 0.8333, 1.0, 0.166], ["Ga", 0.6667, 0.1667, 0.166], ["Ga", 0.8333, 0.5, 0.166], ["Ga", 0.0, 0.8333, 0.166], ["Ga", 1.0, 0.3333, 0.166], ["N", 0.0, 0.5, 0.1797], ["N", 0.1667, 0.8333, 0.1797], ["N", 0.0, 0.0, 0.1797], ["N", 0.1667, 0.3333, 0.1797], ["N", 0.3333, 0.6667, 0.1797], ["N", 0.3333, 0.1667, 0.1797], ["N", 0.5, 0.5, 0.1797], ["N", 0.6667, 0.8333, 0.1797], ["N", 0.5, 0.0, 0.1797], ["N", 0.6667, 0.3333, 0.1797], ["N", 0.8333, 0.6667, 0.1797], ["N", 0.8333, 0.1667, 0.1797], ["Ga", 0.0, 0.5, 0.2214], ["Ga", 0.1667, 0.8333, 0.2214], ["Ga", 0.0, 0.0, 0.2214], ["Ga", 0.1667, 0.3333, 0.2214], ["Ga", 0.3333, 0.6667, 0.2214], ["Ga", 0.3333, 0.1667, 0.2214], ["Ga", 0.5, 0.5, 0.2214], ["Ga", 0.6667, 0.8333, 0.2214], ["Ga", 0.5, 0.0, 0.2214], ["Ga", 0.6667, 0.3333, 0.2214], ["Ga", 0.8333, 0.6667, 0.2214], ["Ga", 0.8333, 0.1667, 0.2214], ["N", 0.1667, 0.6667, 0.235], ["N", 0.3333, 1.0, 0.235], ["N", 0.1667, 0.1667, 0.235], ["N", 0.3333, 0.5, 0.235], ["N", 0.5, 0.8333, 0.235], ["N", 0.5, 0.3333, 0.235], ["N", 0.6667, 0.6667, 0.235], ["N", 0.8333, 1.0, 0.235], ["N", 0.6667, 0.1667, 0.235], ["N", 0.8333, 0.5, 0.235], ["N", 0.0, 0.8333, 0.235], ["N", 1.0, 0.3333, 0.235], ["H", 0.3333, 1.0, 0.2567], ["H", 0.1667, 0.1667, 0.2567], ["H", 0.3333, 0.5, 0.2567], ["H", 0.5, 0.8333, 0.2567], ["H", 0.6667, 0.6667, 0.2567], ["H", 0.6667, 0.1667, 0.2567], ["H", 0.8333, 0.5, 0.2567], ["H", 0.0, 0.8333, 0.2567], ["H", 1.0, 0.3333, 0.2567], ["Sr", 0.6028, 0.4172, 0.9034], ["N", 0.1546, 0.2339, 0.7358], ["O", 0.1474, 0.2331, 0.7951], ["N", 0.9032, 0.6636, 0.8363], ["O", 0.6249, 0.6295, 0.9243], ["N", 0.63, 0.5768, 0.8579], ["Sr", 0.3438, 0.8367, 0.7469], ["Si", 0.8205, 0.3242, 0.652], ["N", 0.1562, 0.3703, 0.9607], ["Si", 0.7907, 0.1091, 0.7888], ["Si", 0.0611, 0.8343, 0.7041], ["O", 0.8843, 0.5226, 0.7837], ["O", 0.0569, 0.5879, 0.8733], ["Sr", 0.8008, 0.5408, 0.734], ["O", 0.873, 0.8043, 0.883], ["N", 0.3662, 0.7356, 0.7911], ["N", 0.1956, 0.8741, 0.7884], ["Si", 0.9417, 0.4187, 0.773], ["Si", 0.0663, 0.8631, 0.77], ["O", 0.3109, 0.8344, 0.9135], ["Si", 0.0999, 0.0777, 0.9317], ["N", 0.5012, 0.1631, 0.6837], ["Si", 0.4914, 0.1405, 0.948], ["Si", 0.4417, 0.2302, 0.8151], ["Si", 0.0584, 0.6741, 0.8455], ["Sr", 0.7439, 0.1631, 0.9095], ["O", 0.2476, 0.2329, 0.9267], ["Sr", 0.4504, 0.3967, 0.6765], ["O", 0.8035, 0.8388, 0.8329], ["O", 0.5861, 0.3162, 0.8345], ["O", 0.9896, 0.0424, 0.6364], ["Si", 0.6484, 0.1881, 0.7047], ["N", 0.263, 0.4957, 0.8246], ["O", 0.0354, 0.0639, 0.9623], ["O", 0.6269, 0.7523, 0.9647], ["Si", 0.1094, 0.1333, 0.7057], ["O", 0.5015, 0.6598, 0.6802], ["Si", 0.8648, 0.9429, 0.8947], ["O", 0.3937, 0.1945, 0.6356], ["O", 0.02, 0.0787, 0.9022], ["O", 0.6407, 0.8157, 0.6354], ["O", 0.6505, 0.0498, 0.7087], ["O", 0.4996, 0.5354, 0.6347], ["O", 0.6294, 0.2851, 0.9598], ["O", 0.3718, 0.0803, 0.7336], ["O", 0.335, 0.4499, 0.7704], ["O", 0.3111, 0.0928, 0.8294], ["Si", 0.4102, 0.6506, 0.7091], ["Si", 0.2232, 0.5917, 0.8031], ["Si", 0.4128, 0.8344, 0.937], ["O", 0.0774, 0.0094, 0.7639], ["Sr", 0.4175, 0.6362, 0.8671], ["O", 0.7847, 0.3139, 0.686], ["Si", 0.8486, 0.625, 0.8017], ["O", 0.4751, 0.2021, 0.7823], ["Si", 0.5006, 0.6791, 0.6459], ["O", 0.9018, 0.7551, 0.7792], ["O", 0.3576, 0.5107, 0.9169], ["O", 0.5759, 0.8461, 0.8331], ["O", 0.8035, 0.4087, 0.8959], ["O", 0.5019, 0.1603, 0.9135], ["O", 0.6797, 0.5499, 0.8017], ["O", 0.0283, 0.1892, 0.6843], ["O", 0.6676, 0.2946, 0.6371], ["Si", 0.9647, 0.5153, 0.9019], ["N", 0.7656, 0.9863, 0.8761], ["N", 0.4981, 0.9889, 0.9569], ["Si", 0.7443, 0.9435, 0.8419], ["O", 0.9932, 0.6536, 0.9195], ["N", 0.8674, 0.2101, 0.6398], ["O", 0.6195, 0.9883, 0.7836], ["O", 0.0167, 0.4101, 0.916], ["Si", 0.2719, 0.933, 0.8191], ["O", 0.9209, 0.4181, 0.739], ["Si", 0.957, 0.6605, 0.6525], ["N", 0.871, 0.7311, 0.9593], ["Si", 0.0077, 0.186, 0.649], ["O", 0.8087, 0.9015, 0.9273], ["N", 0.4677, 0.3602, 0.7338], ["O", 0.4362, 0.4785, 0.9608], ["Sr", 0.2865, 0.9985, 0.8887], ["N", 0.4128, 0.3663, 0.8177], ["O", 0.5169, 0.7407, 0.7331], ["Si", 0.2835, 0.3879, 0.8035], ["O", 0.8321, 0.2738, 0.7887], ["O", 0.5092, 0.7804, 0.9191], ["O", 0.9394, 0.4891, 0.6436], ["O", 0.1816, 0.8414, 0.8479], ["O", 0.9893, 0.4904, 0.965], ["O", 0.3575, 0.671, 0.6356], ["Si", 0.4871, 0.2343, 0.7484], ["O", 0.1033, 0.9306, 0.926], ["Si", 0.339, 0.0782, 0.6997], ["Si", 0.3275, 0.3775, 0.7407], ["O", 0.0149, 0.9607, 0.7058], ["O", 0.1104, 0.492, 0.7769], ["O", 0.8201, 0.6425, 0.6361], ["O", 0.3303, 0.475, 0.7131], ["Sr", 0.0833, 0.4412, 0.7062], ["O", 0.814, 0.0791, 0.8215], ["O", 0.3552, 0.1356, 0.9624], ["O", 0.6371, 0.2617, 0.7343], ["Si", 0.0092, 0.3711, 0.9502], ["O", 0.108, 0.6188, 0.8196], ["O", 0.431, 0.9606, 0.8226], ["O", 0.0656, 0.7942, 0.7376], ["O", 0.1473, 0.7932, 0.965], ["N", 0.8901, 0.0922, 0.7642], ["O", 0.2583, 0.1651, 0.6909], ["Si", 0.5059, 0.1536, 0.6475], ["O", 0.4989, 0.0173, 0.6351], ["O", 0.0998, 0.7645, 0.6358], ["N", 0.9538, 0.6846, 0.6876], ["O", 0.1527, 0.3206, 0.6376], ["O", 0.2252, 0.9179, 0.6928], ["O", 0.2794, 0.6734, 0.7061], ["Si", 0.0303, 0.7741, 0.9428], ["Si", 0.4959, 0.8733, 0.8063], ["Si", 0.287, 0.3845, 0.9408], ["O", 0.3697, 0.6912, 0.9595], ["Si", 0.5817, 0.4679, 0.8297], ["O", 0.8708, 0.2171, 0.9577], ["Si", 0.749, 0.7552, 0.9433], ["Si", 0.4854, 0.6426, 0.9391], ["Sr", 0.7453, 0.9233, 0.7278], ["Si", 0.7963, 0.7167, 0.8538], ["Si", 0.0588, 0.145, 0.7674]]}, "definitions": "The barrier for holes is the channel's valence edge less the insulator's, and that for electrons is the insulator's conduction edge less the channel's. By our own rule, the glass's valence edge passes over one filled level for every 20 anions, which in oxides usually puts it 0.2 to 0.7 eV under the highest, and with nitrogen can put it further. Its conduction edge passes over up to as many empty levels that are spread over fewer than ten atoms.", "run_times": ["r²SCAN and HSE06 on the channel's crystal (4 atoms): 11 s on 16 vCPUs (Intel Xeon).", "melt, quench and vibrations of the glass with PET-MAD, 6 runs (116 atoms): 1,119 to 1,646 s each on 4 vCPUs (AMD EPYC, Intel Xeon).", "r²SCAN relaxation of the glass in the DFT code, 6 runs (116 atoms): 174 to 798 s each on 16 vCPUs (Intel Xeon).", "levels of the glass in the DFT code, once with HSE06 and twice with dielectric-dependent PBE0, 6 runs (116 atoms): 270 to 473 s each on 16 vCPUs (AMD EPYC, Intel Xeon).", "melt and quench of the insulator on the channel with PET-MAD, 10 runs (295 atoms): 557 to 1,597 s each on 16 vCPUs (AMD EPYC, Intel Xeon).", "r²SCAN relaxation of the stack in the DFT code, 10 runs (385 atoms): 408 to 1,336 s each on 16 vCPUs (Intel Xeon)."]}